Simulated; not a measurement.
{"formula": "Mg2ZnIn8", "space_group": "P4/mmm", "property": "relaxed structure and formation energy", "method": {"name": "r²SCAN", "program": "dft", "known_error": "On alloys and other crystals with few anions or none in our tests, it missed measured formation enthalpies by 0.05 eV per atom and volumes by 1.5% on average. Its competing phases and elements may have used any of our builds. Put on one zero, their energies agreed within 0.13 meV per atom in nine of ten, but about one magnetic run in fifty ended in another state."}, "notes": ["A learned potential took the relaxation's first steps, and DFT finished it. No distortion of lower symmetry was looked for, except any that an order of spins or orbitals brings, so the crystal may be unstable against one.", "The hull is built from a list of measured and predicted phases of these elements, in the same method. Most of those were relaxed by a learned potential and then loosely by DFT, which in a few left the potential's cell as it was.", "The states at the Fermi level are averaged over about 0.1 eV.", "A label such as In1 counts that element's sites, in the structure's order.", "The formation energy is relative to hcp Mg, hcp Zn and tetragonal In.", "Our list of phases has no other structure of this formula, so none was compared."], "values": {"formation_energy_eV_per_atom": -0.031, "energy_above_hull_meV_per_atom": 44, "cohesive_energy_eV_per_atom": 2.22, "band_gap_eV": 0.0, "states_at_fermi_level_per_eV_per_atom": 0.39, "unenhanced_sommerfeld_coefficient_mJ_per_K2_per_mol_of_atoms": 0.93, "density_g_per_cm3": 6.45, "volume_Å3_per_atom": 24.18, "magnetic_order": "none", "dimensions_of_bonding": 3, "is_polar": false, "nearest_neighbours_Å": {"Zn–In": 2.88, "Mg–In": 3.2, "In–In": 3.21}, "neighbours": {"Mg": "12 In (4 at 3.20, 4 at 3.23 and 4 at 3.30 Å) [cuboctahedron]", "Zn": "8 In at 2.88 Å [cube]", "In1": "4 Mg at 3.20 Å and 8 In (4 at 3.22 and 4 at 3.29 Å) [cuboctahedron]", "In2": "8 In (4 at 3.21 and 4 at 3.29 Å) and 4 Mg at 3.23 Å [cuboctahedron]", "In3": "2 Zn at 2.88 Å (105° apart), 7 In (2 at 3.21, 4 at 3.22 and 1 at 3.51 Å) and 2 Mg at 3.30 Å"}, "lowest_mixture_of_other_formulas": [{"formula": "Mg2In5", "space_group": "P4/mbm", "share_of_atoms": 0.477, "formation_energy_eV_per_atom": -0.096, "structure_is_by_analogy": true}, {"formula": "In", "space_group": "Cmce", "share_of_atoms": 0.386, "formation_energy_eV_per_atom": -0.019, "lies_below_the_elements_reference": true, "structure_is_by_analogy": true}, {"formula": "MgZn2", "space_group": "P6_3/mmc", "share_of_atoms": 0.136, "formation_energy_eV_per_atom": -0.165, "structure_is_from": "the Materials Project"}], "energy_above_that_mixture_meV_per_atom": 44}, "structure": {"cell": {"a": 4.56, "c": 12.791}, "sites": [["Mg", "2g", 0, 0, 0.3241], ["Zn", "1a", 0, 0, 0], ["In", "2e", 0, 0.5, 0.5], ["In", "2h", 0.5, 0.5, 0.3142], ["In", "4i", 0, 0.5, 0.1371]], "relaxed_in": "r²SCAN", "before_relaxation": {"source": "a calculated one from the Alexandria database", "space_group": "P4/mmm", "cell": {"a": 4.617, "c": 13.05}, "sites": [["Mg", "2g", 0, 0, 0.3252], ["Zn", "1a", 0, 0, 0], ["In", "2e", 0, 0.5, 0.5], ["In", "2h", 0.5, 0.5, 0.3155], ["In", "4i", 0, 0.5, 0.138]]}}, "notes_on_the_results": {"notes": ["No moments survive from a start with parallel spins."]}, "run_times": {"relaxation_and_ground_state": ["The learned potential PET-MAD, first guess at the structure, which DFT may not use (11 atoms): 12 s on 4 vCPUs (AMD EPYC).", "r²SCAN single point, 4 runs (11 atoms): from 11 s (128 k-points, spin-polarised, light settings) to 16 s (324 k-points) on 4 vCPUs (AMD EPYC), summing to 52 s.", "r²SCAN relaxation (11 atoms, 128 k-points, 4 steps): 9 s on 16 vCPUs (AMD EPYC).", "r²SCAN single point with band energies (11 atoms, 243 k-points, bands at 103 k-points): 9 s on 16 vCPUs (AMD EPYC).", "Together these used 9.1 vCPU-minutes."]}}